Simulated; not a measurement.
{"material": "amorphous Ni₅₃Ir₂₉N₁₃Si₅", "family": "amorphous metals", "design": {"base": "Ni", "second": "N", "second_percent": 13, "third": "Si", "third_percent": 5, "fourth": "Ir", "fourth_percent": 29}, "nominal_atomic_percent": {"Ir": 29.0, "N": 13.0, "Ni": 53.0, "Si": 5.0}, "method": "The learned potential PET-MAD-S 1.6 cooled 6 melts of about 100 atoms (starting temperature 3100 to 3300 K) at 67 to 72 K/ps, with its pressure corrected to DFT's, to 45% of their starting temperature, and then to 300 K in a few ps. r²SCAN then relaxed each glass's atoms and volume at 0 K. Where there is nitrogen, springs keep its atoms from pairing while a cell is hot, so a real melt might lose that nitrogen as gas. So fast a quench leaves more disorder than a real glass has, and the composition may really crystallise or unmix. VASP then calculated the cells in r²SCAN at one k-point, without spin. A cell counts as relaxed if no force is over 0.15 eV/Å. For the moduli, our DFT code relaxed the atoms of each cell further, to a tolerance of 0.01 eV/Å, in r²SCAN at one k-point, at VASP's volume and with spin treated as in VASP. In the cells that gave moduli, no atom moved by more than 0.06 Å. Our DFT code then relaxed the atoms again under each of six strains, at ±1%. A cell gives no moduli if an atom then moves by over 0.15 Å. The cells that stay elastic may be stiffer than the others. A standard error from two or three cells can be far too small. One k-point is coarse for a metal, so a finer mesh could move the moduli either way. The moduli are Voigt's averages, an upper bound. Neighbours are counted within the mean of their solid-angle shells (but within 0.4 Å of the sum of their covalent radii for a pair with N), and their means are over the atoms. The mean bond length averages each kind of bond's median. The formation energy is from the elements' crystals and molecules, whose runs had their own cutoff and k-meshes, with no correction.", "check_against_measurements": {"summary": "Against measurements on amorphous metals, this method's mean error, and its root-mean-square error in a change, were: density 3% high and 9% (31 cases); Young's modulus 9% low and 17% (58 cases, and 2 with no value). Over amorphous materials of all sorts, they were 1% high and 2% for 50 bond lengths, and 1% high and 13% for 53 coordination numbers. No formation energy or thermal conductivity was compared. Magnetisations were compared almost only for alloys rich in Fe, Co and Ni. The spins start parallel, so a dilute alloy can keep a moment here and really be no ferromagnet, as Co₄₅Y₅₅ did, with 0.12 T. Moduli for which DFT relaxed the atoms under strain, as here, weren't compared with measurements. In those that were, a learned potential proposed how the atoms shift, which relaxes them less fully, and so gives stiffer values. So this record's method is probably further below measured moduli, on average, than that comparison shows.", "properties": {"density": {"bar": "missed, with an error in a change of 9%, against a bar of 5.5% and 80% for predicting no change", "least_change_taken_as_resolved": "10%"}, "Young's modulus": {"bar": "unchecked", "least_change_taken_as_resolved": "22%"}}}, "density_g_per_cm3": {"mean": 12.718, "standard_error": 0.023, "cells": 6}, "youngs_modulus_gpa": {"mean": 118.059, "standard_error": 6.443, "cells": 3}, "mean_coordination": {"mean": 10.747, "standard_error": 0.073, "cells": 6}, "mean_bond_length_angstrom": {"mean": 2.506, "standard_error": 0.003, "cells": 6}, "formation_energy_ev_per_atom": {"mean": 0.142, "standard_error": 0.005, "cells": 6}, "reuss_lower_bound_on_youngs_modulus_gpa": 105.863, "neighbours": {"Ir": {"Ir": {"number": 3.92, "median_distance_angstrom": 2.702}, "N": {"number": 0.42, "median_distance_angstrom": 1.988}, "Ni": {"number": 6.747, "median_distance_angstrom": 2.62}, "Si": {"number": 0.799, "median_distance_angstrom": 2.457}}, "N": {"Ir": {"number": 0.936, "median_distance_angstrom": 1.988}, "Ni": {"number": 4.167, "median_distance_angstrom": 1.868}}, "Ni": {"Ir": {"number": 3.692, "median_distance_angstrom": 2.62}, "N": {"number": 1.022, "median_distance_angstrom": 1.868}, "Ni": {"number": 6.327, "median_distance_angstrom": 2.569}, "Si": {"number": 0.522, "median_distance_angstrom": 2.426}}, "Si": {"Ir": {"number": 4.633, "median_distance_angstrom": 2.457}, "Ni": {"number": 5.533, "median_distance_angstrom": 2.426}}}, "notes_on_the_results": {"remarks": ["Cell 1 gave no elastic constants. An atom moved by over 0.15 Å under a strain of 1%, which doesn't count as elastic.", "Cell 2 gave no elastic constants. An atom moved by over 0.15 Å under a strain of 1%, which doesn't count as elastic.", "Cell 3 gave no elastic constants. An atom moved by over 0.15 Å under a strain of 1%, which doesn't count as elastic.", "The quench from a hot melt sets whether silicon bonds to nitrogen, and can leave far too few such bonds. Si–N is the preferred bond in real sputtered W–Si–N films (Louro et al., Surf. Coat. Technol. 142, 964, 2001). In a test with two cells for each case, glasses whose melts were steered towards Si–N bonds relaxed in r²SCAN to 0.06 and 0.10 eV per atom below unsteered ones for two W–Si–N alloys, but to 0.06 above for Ta₅₀Si₂₀N₃₀. Their densities were under 2% lower, and their Young's moduli within about 5%, though one alloy that was steered half as hard came out 18% softer."]}, "run_times": ["tight r²SCAN relaxation in our DFT code, 6 runs (100 atoms): 41 to 103 s each on 16 vCPUs (AMD EPYC).", "r²SCAN relaxations in our DFT code at a strain of each sign, 21 runs (100 atoms): 53 to 383 s each on 16 vCPUs (AMD EPYC, Intel Xeon)."]}